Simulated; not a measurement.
{"material": "amorphous Al₀.₈B₀.₂O₁.₅ on 4H-SiC", "family": "amorphous insulators on GaN and silicon carbide", "design": {"channel": "4H-SiC", "host": "Al", "guest": "B", "share": 0.2, "nitrogen": 0}, "what": "one periodic stack of amorphous Al₀.₈B₀.₂O₁.₅ and 4H-SiC(0001), with two interfaces", "formula": "Al37B9C120H24O81Si120", "method": "Quenched from the melt with the learned potential PET-MAD, and partly relaxed in r²SCAN with the channel's inner planes held. The barriers use this stack's line-up, HSE06 edges for the channel, and dielectric-dependent PBE0 edges for the vibrating glass. The channel is two mirrored halves, whose backs are capped with hydrogen and face each other across a gap.", "check_against_measurements": {"summary": "Barriers for holes were compared with 18 photoemission values from three groups, mostly of simple oxides on GaN. A change of insulator within one group's values was 0.63 eV off, against 1.03 eV for predicting no change, but among the metal oxides alone it was hardly better than predicting no change. Barriers for electrons failed the same check (1.6 eV off, no better than no change), and oxynitrides, the interface's own dipole and the other properties are unchecked.", "properties": {"barrier for holes": {"bar": "missed, with an error in a change of 0.63 eV, where 0.5 was allowed and predicting no change gives 1.03", "least_change_taken_as_resolved": "0.65 eV"}}, "failed": {"barrier for electrons": "an error in a change of 1.63 eV, against a bar of 0.50 and 1.60 for predicting no change"}}, "known_limit": "Against 12 measured cases on GaN and SiC, ten of this method's conduction edges were within about 0.8 eV, as often high as low. MgO's was about 3 eV too low, and that of an oxide of Al and Ti 1.5 eV too high. So a change in the barrier for electrons between insulators was no better than predicting none.", "caveats": ["By our own rule, a cell is partly crystallised if its cations' strongest Bragg peak is over half a perfect crystal's. Glassy ones have 0.15 to 0.4 of it, and some lie between.", "The hybrid's gaps of these glasses can miss those of real films by about 2 eV either way. Silica's is 9.9 eV against a measured 8.9 (Afanas'ev and Stesmans, 2000), and MgO's barriers on GaN are 2.3 eV for holes and 0.1 for electrons, against a measured 1.2 and 2.8 (Supardan and colleagues, 2019)."], "against_photoemission": "This very pair wasn't compared. In the check's Al₂O₃ on 4H-SiC, the insulator's conduction edge over the channel's valence edge is 0.82 eV below one group's measured value, and the barrier for holes is 0.71 eV above one group's measured value. This design may miss by another amount.", "quench_ps": 13.8, "partly_crystallised": false, "strongest_bragg_peak_of_the_cations": 0.175, "barriers_ev": {"electrons": 1.372, "holes": 3.174}, "r2scan_gap_at_one_k_point_ev": 1.846, "largest_force_left_ev_angstrom": 0.107, "structure_from_learned_potential": {"lattice_angstrom": [[9.228, 5.328, 0.0], [-9.228, 5.328, 0.0], [0.0, 0.0, 44.323]], "sites_fractional": [["Si", 0.0017, 0.5036, 0.6175], ["Si", 0.1687, 0.8334, 0.6168], ["Si", 0.0057, 0.0001, 0.6206], ["Si", 0.1723, 0.338, 0.6205], ["Si", 0.3327, 0.6662, 0.6185], ["Si", 0.3387, 0.1693, 0.6169], ["Si", 0.5037, 0.5037, 0.6171], ["Si", 0.668, 0.8399, 0.6214], ["Si", 0.4999, 0.0008, 0.6178], ["Si", 0.6723, 0.3419, 0.6168], ["Si", 0.8368, 0.6715, 0.6185], ["Si", 0.8325, 0.1734, 0.6199], ["C", 0.1685, 0.6678, 0.6034], ["C", 0.3336, 0.0006, 0.6034], ["C", 0.1697, 0.1697, 0.6055], ["C", 0.3363, 0.5025, 0.6041], ["C", 0.5008, 0.834, 0.6049], ["C", 0.5039, 0.3376, 0.6032], ["C", 0.6699, 0.6729, 0.6054], ["C", 0.8371, 0.0048, 0.6068], ["C", 0.6661, 0.1703, 0.6041], ["C", 0.8371, 0.5049, 0.6033], ["C", 0.0026, 0.835, 0.6038], ["C", 0.0036, 0.3365, 0.6056], ["Si", 0.1669, 0.6667, 0.5611], ["Si", 0.3331, 0.9999, 0.5611], ["Si", 0.1666, 0.1671, 0.5623], ["Si", 0.3336, 0.5003, 0.5616], ["Si", 0.5004, 0.8331, 0.562], ["Si", 0.5006, 0.334, 0.5609], ["Si", 0.6673, 0.6685, 0.5621], ["Si", 0.834, 0.0008, 0.5629], ["Si", 0.6666, 0.1672, 0.5615], ["Si", 0.8341, 0.5009, 0.561], ["Si", 0.0002, 0.8336, 0.5615], ["Si", 0.0008, 0.3335, 0.5622], ["C", 0.1667, 0.5, 0.5474], ["C", 0.3333, 0.8333, 0.5474], ["C", 0.1667, 1.0, 0.5474], ["C", 0.3333, 0.3333, 0.5474], ["C", 0.5, 0.6667, 0.5474], ["C", 0.5, 0.1667, 0.5474], ["C", 0.6667, 0.5, 0.5474], ["C", 0.8333, 0.8333, 0.5474], ["C", 0.6667, 1.0, 0.5474], ["C", 0.8333, 0.3333, 0.5474], ["C", 0.0, 0.6667, 0.5474], ["C", 0.0, 0.1667, 0.5474], ["Si", 0.1667, 0.5, 0.5047], ["Si", 0.3333, 0.8333, 0.5047], ["Si", 0.1667, 1.0, 0.5047], ["Si", 0.3333, 0.3333, 0.5047], ["Si", 0.5, 0.6667, 0.5047], ["Si", 0.5, 0.1667, 0.5047], ["Si", 0.6667, 0.5, 0.5047], ["Si", 0.8333, 0.8333, 0.5047], ["Si", 0.6667, 1.0, 0.5047], ["Si", 0.8333, 0.3333, 0.5047], ["Si", 0.0, 0.6667, 0.5047], ["Si", 0.0, 0.1667, 0.5047], ["C", 0.1667, 0.6667, 0.4904], ["C", 0.3333, 0.0, 0.4904], ["C", 0.1667, 0.1667, 0.4904], ["C", 0.3333, 0.5, 0.4904], ["C", 0.5, 0.8333, 0.4904], ["C", 0.5, 0.3333, 0.4904], ["C", 0.6667, 0.6667, 0.4904], ["C", 0.8333, 0.0, 0.4904], ["C", 0.6667, 0.1667, 0.4904], ["C", 0.8333, 0.5, 0.4904], ["C", 0.0, 0.8333, 0.4904], ["C", 0.0, 0.3333, 0.4904], ["Si", 0.1667, 0.6667, 0.4479], ["Si", 0.3333, 0.0, 0.4479], ["Si", 0.1667, 0.1667, 0.4479], ["Si", 0.3333, 0.5, 0.4479], ["Si", 0.5, 0.8333, 0.4479], ["Si", 0.5, 0.3333, 0.4479], ["Si", 0.6667, 0.6667, 0.4479], ["Si", 0.8333, 0.0, 0.4479], ["Si", 0.6667, 0.1667, 0.4479], ["Si", 0.8333, 0.5, 0.4479], ["Si", 0.0, 0.8333, 0.4479], ["Si", 0.0, 0.3333, 0.4479], ["C", 1.0, 0.5, 0.4338], ["C", 0.1667, 0.8333, 0.4338], ["C", 0.0, 0.0, 0.4338], ["C", 0.1667, 0.3333, 0.4338], ["C", 0.3333, 0.6667, 0.4338], ["C", 0.3333, 0.1667, 0.4338], ["C", 0.5, 0.5, 0.4338], ["C", 0.6667, 0.8333, 0.4338], ["C", 0.5, 1.0, 0.4338], ["C", 0.6667, 0.3333, 0.4338], ["C", 0.8333, 0.6667, 0.4338], ["C", 0.8333, 0.1667, 0.4338], ["Si", 1.0, 0.5, 0.3911], ["Si", 0.1667, 0.8333, 0.3911], ["Si", 0.0, 0.0, 0.3911], ["Si", 0.1667, 0.3333, 0.3911], ["Si", 0.3333, 0.6667, 0.3911], ["Si", 0.3333, 0.1667, 0.3911], ["Si", 0.5, 0.5, 0.3911], ["Si", 0.6667, 0.8333, 0.3911], ["Si", 0.5, 1.0, 0.3911], ["Si", 0.6667, 0.3333, 0.3911], ["Si", 0.8333, 0.6667, 0.3911], ["Si", 0.8333, 0.1667, 0.3911], ["C", 0.1667, 0.6667, 0.3768], ["C", 0.3333, 0.0, 0.3768], ["C", 0.1667, 0.1667, 0.3768], ["C", 0.3333, 0.5, 0.3768], ["C", 0.5, 0.8333, 0.3768], ["C", 0.5, 0.3333, 0.3768], ["C", 0.6667, 0.6667, 0.3768], ["C", 0.8333, 0.0, 0.3768], ["C", 0.6667, 0.1667, 0.3768], ["C", 0.8333, 0.5, 0.3768], ["C", 0.0, 0.8333, 0.3768], ["C", 0.0, 0.3333, 0.3768], ["H", 0.1667, 0.6667, 0.3527], ["H", 0.3333, 0.0, 0.3527], ["H", 0.1667, 0.1667, 0.3527], ["H", 0.3333, 0.5, 0.3527], ["H", 0.5, 0.8333, 0.3527], ["H", 0.5, 0.3333, 0.3527], ["H", 0.6667, 0.6667, 0.3527], ["H", 0.8333, 0.0, 0.3527], ["H", 0.6667, 0.1667, 0.3527], ["H", 0.8333, 0.5, 0.3527], ["H", 0.0, 0.8333, 0.3527], ["H", 0.0, 0.3333, 0.3527], ["Si", 0.0011, 0.5028, 0.9988], ["Si", 0.1581, 0.8311, 0.9982], ["Si", 0.9984, 0.9965, 0.9983], ["Si", 0.1647, 0.3363, 0.0006], ["Si", 0.3346, 0.6649, 0.0007], ["Si", 0.3288, 0.1672, 0.0077], ["Si", 0.4941, 0.5023, 0.0011], ["Si", 0.6629, 0.8387, 0.9977], ["Si", 0.5014, 0.0076, 0.9994], ["Si", 0.6627, 0.3281, 0.9985], ["Si", 0.8295, 0.6749, 0.9983], ["Si", 0.8332, 0.1689, 0.0003], ["C", 0.167, 0.6685, 0.0128], ["C", 0.3295, 0.9995, 0.0132], ["C", 0.1628, 0.1675, 0.0142], ["C", 0.33, 0.4993, 0.016], ["C", 0.4971, 0.8379, 0.0134], ["C", 0.4988, 0.335, 0.0136], ["C", 0.6613, 0.6692, 0.0135], ["C", 0.8327, 0.0003, 0.0131], ["C", 0.6662, 0.1682, 0.0149], ["C", 0.83, 0.5011, 0.011], ["C", 0.9979, 0.8334, 0.0151], ["C", 0.9992, 0.3374, 0.0147], ["Si", 0.1662, 0.6666, 0.0562], ["Si", 0.3322, 0.9988, 0.0571], ["Si", 0.1651, 0.1664, 0.0575], ["Si", 0.3327, 0.5003, 0.0576], ["Si", 0.5002, 0.8345, 0.0563], ["Si", 0.5007, 0.3343, 0.0574], ["Si", 0.6662, 0.6683, 0.0562], ["Si", 0.8329, 0.9991, 0.0559], ["Si", 0.6672, 0.1669, 0.0569], ["Si", 0.8332, 0.5001, 0.0555], ["Si", 0.9991, 0.8329, 0.0566], ["Si", 0.9998, 0.3347, 0.0568], ["C", 0.1667, 0.5, 0.0709], ["C", 0.3333, 0.8333, 0.0709], ["C", 0.1667, 1.0, 0.0709], ["C", 0.3333, 0.3333, 0.0709], ["C", 0.5, 0.6667, 0.0709], ["C", 0.5, 0.1667, 0.0709], ["C", 0.6667, 0.5, 0.0709], ["C", 0.8333, 0.8333, 0.0709], ["C", 0.6667, 1.0, 0.0709], ["C", 0.8333, 0.3333, 0.0709], ["C", 0.0, 0.6667, 0.0709], ["C", 0.0, 0.1667, 0.0709], ["Si", 0.1667, 0.5, 0.1136], ["Si", 0.3333, 0.8333, 0.1136], ["Si", 0.1667, 1.0, 0.1136], ["Si", 0.3333, 0.3333, 0.1136], ["Si", 0.5, 0.6667, 0.1136], ["Si", 0.5, 0.1667, 0.1136], ["Si", 0.6667, 0.5, 0.1136], ["Si", 0.8333, 0.8333, 0.1136], ["Si", 0.6667, 1.0, 0.1136], ["Si", 0.8333, 0.3333, 0.1136], ["Si", 0.0, 0.6667, 0.1136], ["Si", 0.0, 0.1667, 0.1136], ["C", 0.1667, 0.6667, 0.1278], ["C", 0.3333, 0.0, 0.1278], ["C", 0.1667, 0.1667, 0.1278], ["C", 0.3333, 0.5, 0.1278], ["C", 0.5, 0.8333, 0.1278], ["C", 0.5, 0.3333, 0.1278], ["C", 0.6667, 0.6667, 0.1278], ["C", 0.8333, 0.0, 0.1278], ["C", 0.6667, 0.1667, 0.1278], ["C", 0.8333, 0.5, 0.1278], ["C", 0.0, 0.8333, 0.1278], ["C", 0.0, 0.3333, 0.1278], ["Si", 0.1667, 0.6667, 0.1704], ["Si", 0.3333, 0.0, 0.1704], ["Si", 0.1667, 0.1667, 0.1704], ["Si", 0.3333, 0.5, 0.1704], ["Si", 0.5, 0.8333, 0.1704], ["Si", 0.5, 0.3333, 0.1704], ["Si", 0.6667, 0.6667, 0.1704], ["Si", 0.8333, 0.0, 0.1704], ["Si", 0.6667, 0.1667, 0.1704], ["Si", 0.8333, 0.5, 0.1704], ["Si", 0.0, 0.8333, 0.1704], ["Si", 0.0, 0.3333, 0.1704], ["C", 1.0, 0.5, 0.1845], ["C", 0.1667, 0.8333, 0.1845], ["C", 0.0, 0.0, 0.1845], ["C", 0.1667, 0.3333, 0.1845], ["C", 0.3333, 0.6667, 0.1845], ["C", 0.3333, 0.1667, 0.1845], ["C", 0.5, 0.5, 0.1845], ["C", 0.6667, 0.8333, 0.1845], ["C", 0.5, 1.0, 0.1845], ["C", 0.6667, 0.3333, 0.1845], ["C", 0.8333, 0.6667, 0.1845], ["C", 0.8333, 0.1667, 0.1845], ["Si", 1.0, 0.5, 0.2272], ["Si", 0.1667, 0.8333, 0.2272], ["Si", 0.0, 0.0, 0.2272], ["Si", 0.1667, 0.3333, 0.2272], ["Si", 0.3333, 0.6667, 0.2272], ["Si", 0.3333, 0.1667, 0.2272], ["Si", 0.5, 0.5, 0.2272], ["Si", 0.6667, 0.8333, 0.2272], ["Si", 0.5, 1.0, 0.2272], ["Si", 0.6667, 0.3333, 0.2272], ["Si", 0.8333, 0.6667, 0.2272], ["Si", 0.8333, 0.1667, 0.2272], ["C", 0.1667, 0.6667, 0.2415], ["C", 0.3333, 0.0, 0.2415], ["C", 0.1667, 0.1667, 0.2415], ["C", 0.3333, 0.5, 0.2415], ["C", 0.5, 0.8333, 0.2415], ["C", 0.5, 0.3333, 0.2415], ["C", 0.6667, 0.6667, 0.2415], ["C", 0.8333, 0.0, 0.2415], ["C", 0.6667, 0.1667, 0.2415], ["C", 0.8333, 0.5, 0.2415], ["C", 0.0, 0.8333, 0.2415], ["C", 0.0, 0.3333, 0.2415], ["H", 0.1667, 0.6667, 0.2656], ["H", 0.3333, 0.0, 0.2656], ["H", 0.1667, 0.1667, 0.2656], ["H", 0.3333, 0.5, 0.2656], ["H", 0.5, 0.8333, 0.2656], ["H", 0.5, 0.3333, 0.2656], ["H", 0.6667, 0.6667, 0.2656], ["H", 0.8333, 0.0, 0.2656], ["H", 0.6667, 0.1667, 0.2656], ["H", 0.8333, 0.5, 0.2656], ["H", 0.0, 0.8333, 0.2656], ["H", 0.0, 0.3333, 0.2656], ["Al", 0.3879, 0.1813, 0.8313], ["O", 0.468, 0.8628, 0.8474], ["O", 0.2376, 0.9868, 0.7013], ["Al", 0.3867, 0.9127, 0.8784], ["O", 0.403, 0.5917, 0.7096], ["O", 0.7402, 0.0873, 0.7091], ["O", 0.9917, 0.7342, 0.8091], ["O", 0.4918, 0.9979, 0.6543], ["O", 0.947, 0.5734, 0.8643], ["Al", 0.7191, 0.2146, 0.6849], ["O", 0.4513, 0.8756, 0.9095], ["O", 0.8306, 0.742, 0.7596], ["Al", 0.5547, 0.4786, 0.8398], ["Al", 0.0858, 0.4192, 0.8283], ["Al", 0.1761, 0.0212, 0.7368], ["Al", 0.8523, 0.2392, 0.8822], ["O", 0.15, 0.3426, 0.8022], ["O", 0.8463, 0.6712, 0.6553], ["O", 0.9353, 0.2791, 0.7583], ["Al", 0.5675, 0.0489, 0.8316], ["Al", 0.1739, 0.8612, 0.7987], ["B", 0.7713, 0.4254, 0.7307], ["Al", 0.1598, 0.6602, 0.6748], ["O", 0.6841, 0.0456, 0.8039], ["O", 0.1579, 0.3346, 0.9643], ["O", 0.6305, 0.2983, 0.9622], ["B", 0.3286, 0.6522, 0.7209], ["O", 0.6899, 0.5699, 0.8871], ["O", 0.1751, 0.8247, 0.655], ["O", 0.4714, 0.4993, 0.9643], ["O", 0.7314, 0.5749, 0.823], ["O", 0.9421, 0.4418, 0.8107], ["O", 0.8146, 0.193, 0.6554], ["Al", 0.5746, 0.6341, 0.8915], ["O", 0.5292, 0.0131, 0.7531], ["O", 0.2509, 0.3599, 0.7529], ["O", 0.4982, 0.487, 0.6546], ["B", 0.0474, 0.5873, 0.9335], ["O", 0.2076, 0.5825, 0.849], ["Al", 0.3481, 0.4743, 0.6776], ["O", 0.6887, 0.1536, 0.8608], ["O", 0.4945, 0.6003, 0.8545], ["O", 0.0224, 0.9816, 0.6564], ["O", 0.5052, 0.0373, 0.9631], ["O", 0.9817, 0.3154, 0.9097], ["O", 0.4115, 0.3627, 0.8135], ["O", 0.3849, 0.7465, 0.7494], ["Al", 0.5102, 0.1624, 0.7658], ["O", 0.3814, 0.6275, 0.7985], ["Al", 0.1062, 0.9462, 0.8629], ["Al", 0.8545, 0.5347, 0.6774], ["Al", 0.3914, 0.0447, 0.6784], ["O", 0.9149, 0.8539, 0.851], ["O", 0.5436, 0.1961, 0.6952], ["O", 0.8929, 0.0761, 0.8803], ["O", 0.0029, 0.8925, 0.9042], ["O", 0.4565, 0.6183, 0.9208], ["Al", 0.9819, 0.4566, 0.7706], ["O", 0.8947, 0.532, 0.7502], ["O", 0.8435, 0.1872, 0.9643], ["O", 0.0046, 0.6878, 0.6988], ["B", 0.733, 0.9613, 0.7929], ["Al", 0.512, 0.3317, 0.6745], ["O", 0.7794, 0.9971, 0.7627], ["O", 0.391, 0.3492, 0.6994], ["Al", 0.079, 0.245, 0.7675], ["O", 0.8262, 0.3875, 0.704], ["O", 0.0172, 0.9923, 0.9626], ["Al", 0.8407, 0.7702, 0.8155], ["B", 0.0236, 0.1647, 0.8657], ["Al", 0.3477, 0.4486, 0.7877], ["Al", 0.5827, 0.2261, 0.882], ["O", 0.5076, 0.1607, 0.9182], ["O", 0.6606, 0.8475, 0.6579], ["O", 0.1373, 0.865, 0.7592], ["O", 0.3518, 0.6449, 0.9642], ["O", 0.2992, 0.8015, 0.7979], ["O", 0.3607, 0.1726, 0.7506], ["B", 0.4638, 0.8864, 0.737], ["Al", 0.7472, 0.1406, 0.7477], ["O", 0.9471, 0.6259, 0.9249], ["O", 0.7622, 0.3479, 0.895], ["O", 0.0078, 0.2802, 0.8542], ["O", 0.5181, 0.3218, 0.8586], ["O", 0.9892, 0.8963, 0.7169], ["B", 0.2947, 0.6882, 0.7812], ["Al", 0.0566, 0.871, 0.6808], ["O", 0.5161, 0.5028, 0.7596], ["O", 0.1929, 0.354, 0.657], ["O", 0.1524, 0.6065, 0.9144], ["O", 0.2021, 0.6311, 0.711], ["Al", 0.6631, 0.6327, 0.7379], ["O", 0.3709, 0.1744, 0.6536], ["Al", 0.3975, 0.6828, 0.837], ["O", 0.7014, 0.5052, 0.7175], ["Al", 0.5612, 0.8284, 0.927], ["O", 0.1406, 0.8209, 0.962], ["O", 0.4754, 0.8796, 0.7067], ["O", 0.0505, 0.075, 0.7558], ["Al", 0.1274, 0.6458, 0.8775], ["O", 0.6837, 0.8197, 0.8996], ["O", 0.4323, 0.0748, 0.86], ["Al", 0.8601, 0.9004, 0.8862], ["Al", 0.8937, 0.5629, 0.8268], ["B", 0.5491, 0.1657, 0.9466], ["O", 0.212, 0.0075, 0.8243], ["O", 0.8333, 0.7071, 0.9631], ["Al", 0.3947, 0.3485, 0.7378], ["O", 0.6989, 0.802, 0.72], ["O", 0.5004, 0.1468, 0.8053], ["O", 0.3065, 0.6461, 0.6555], ["O", 0.6457, 0.8475, 0.9616], ["Al", 0.9773, 0.726, 0.7385], ["Al", 0.8226, 0.5301, 0.8961], ["Al", 0.9956, 0.832, 0.9427], ["O", 0.1302, 0.1326, 0.8634], ["Al", 0.0028, 0.3148, 0.9465], ["O", 0.1622, 0.5744, 0.7725], ["Al", 0.8695, 0.9163, 0.7422], ["Al", 0.6452, 0.898, 0.6942], ["O", 0.0187, 0.497, 0.9605], ["B", 0.418, 0.5769, 0.9503], ["O", 0.9996, 0.5235, 0.6552], ["O", 0.6843, 0.3748, 0.6548], ["O", 0.6881, 0.2873, 0.7503], ["O", 0.7413, 0.853, 0.8066], ["O", 0.1954, 0.8346, 0.873]]}, "structure_after_r2scan": {"lattice_angstrom": [[9.228, 5.328, 0.0], [-9.228, 5.328, 0.0], [0.0, 0.0, 44.323]], "sites_fractional": [["Si", 0.0014, 0.5001, 0.617], ["Si", 0.1674, 0.83, 0.6164], ["Si", 0.0052, 0.9972, 0.6206], ["Si", 0.171, 0.3344, 0.6203], ["Si", 0.3319, 0.664, 0.6184], ["Si", 0.3382, 0.1662, 0.6167], ["Si", 0.5021, 0.4997, 0.6175], ["Si", 0.6676, 0.8357, 0.621], ["Si", 0.4987, 0.9966, 0.6177], ["Si", 0.6716, 0.3396, 0.6165], ["Si", 0.8376, 0.669, 0.6186], ["Si", 0.8314, 0.1692, 0.6196], ["C", 0.1676, 0.6651, 0.603], ["C", 0.3329, 0.9977, 0.6033], ["C", 0.1692, 0.1668, 0.6055], ["C", 0.3358, 0.5, 0.6042], ["C", 0.5009, 0.8313, 0.6047], ["C", 0.503, 0.3349, 0.6031], ["C", 0.6693, 0.6689, 0.6057], ["C", 0.8366, 0.0017, 0.6067], ["C", 0.6651, 0.1676, 0.6042], ["C", 0.8368, 0.5025, 0.6032], ["C", 0.0019, 0.8326, 0.6037], ["C", 0.0025, 0.333, 0.6054], ["Si", 0.1668, 0.6663, 0.561], ["Si", 0.3329, 0.9993, 0.561], ["Si", 0.1665, 0.1665, 0.5622], ["Si", 0.3337, 0.5, 0.5617], ["Si", 0.5003, 0.8326, 0.5619], ["Si", 0.5004, 0.3336, 0.5609], ["Si", 0.6672, 0.6676, 0.5622], ["Si", 0.834, 0.0002, 0.5629], ["Si", 0.6662, 0.1667, 0.5616], ["Si", 0.8341, 0.5006, 0.561], ["Si", 0.0, 0.8332, 0.5614], ["Si", 0.0006, 0.3329, 0.5621], ["C", 0.1667, 0.5, 0.5474], ["C", 0.3333, 0.8333, 0.5474], ["C", 0.1667, 1.0, 0.5474], ["C", 0.3333, 0.3333, 0.5474], ["C", 0.5, 0.6667, 0.5474], ["C", 0.5, 0.1667, 0.5474], ["C", 0.6667, 0.5, 0.5474], ["C", 0.8333, 0.8333, 0.5474], ["C", 0.6667, 1.0, 0.5474], ["C", 0.8333, 0.3333, 0.5474], ["C", 0.0, 0.6667, 0.5474], ["C", 0.0, 0.1667, 0.5474], ["Si", 0.1667, 0.5, 0.5047], ["Si", 0.3333, 0.8333, 0.5047], ["Si", 0.1667, 1.0, 0.5047], ["Si", 0.3333, 0.3333, 0.5047], ["Si", 0.5, 0.6667, 0.5047], ["Si", 0.5, 0.1667, 0.5047], ["Si", 0.6667, 0.5, 0.5047], ["Si", 0.8333, 0.8333, 0.5047], ["Si", 0.6667, 1.0, 0.5047], ["Si", 0.8333, 0.3333, 0.5047], ["Si", 0.0, 0.6667, 0.5047], ["Si", 0.0, 0.1667, 0.5047], ["C", 0.1667, 0.6667, 0.4904], ["C", 0.3333, 0.0, 0.4904], ["C", 0.1667, 0.1667, 0.4904], ["C", 0.3333, 0.5, 0.4904], ["C", 0.5, 0.8333, 0.4904], ["C", 0.5, 0.3333, 0.4904], ["C", 0.6667, 0.6667, 0.4904], ["C", 0.8333, 0.0, 0.4904], ["C", 0.6667, 0.1667, 0.4904], ["C", 0.8333, 0.5, 0.4904], ["C", 0.0, 0.8333, 0.4904], ["C", 0.0, 0.3333, 0.4904], ["Si", 0.1667, 0.6667, 0.4479], ["Si", 0.3333, 0.0, 0.4479], ["Si", 0.1667, 0.1667, 0.4479], ["Si", 0.3333, 0.5, 0.4479], ["Si", 0.5, 0.8333, 0.4479], ["Si", 0.5, 0.3333, 0.4479], ["Si", 0.6667, 0.6667, 0.4479], ["Si", 0.8333, 0.0, 0.4479], ["Si", 0.6667, 0.1667, 0.4479], ["Si", 0.8333, 0.5, 0.4479], ["Si", 0.0, 0.8333, 0.4479], ["Si", 0.0, 0.3333, 0.4479], ["C", 1.0, 0.5, 0.4338], ["C", 0.1667, 0.8333, 0.4338], ["C", 0.0, 0.0, 0.4338], ["C", 0.1667, 0.3333, 0.4338], ["C", 0.3333, 0.6667, 0.4338], ["C", 0.3333, 0.1667, 0.4338], ["C", 0.5, 0.5, 0.4338], ["C", 0.6667, 0.8333, 0.4338], ["C", 0.5, 1.0, 0.4338], ["C", 0.6667, 0.3333, 0.4338], ["C", 0.8333, 0.6667, 0.4338], ["C", 0.8333, 0.1667, 0.4338], ["Si", 1.0, 0.5, 0.3911], ["Si", 0.1667, 0.8333, 0.3911], ["Si", 0.0, 0.0, 0.3911], ["Si", 0.1667, 0.3333, 0.3911], ["Si", 0.3333, 0.6667, 0.3911], ["Si", 0.3333, 0.1667, 0.3911], ["Si", 0.5, 0.5, 0.3911], ["Si", 0.6667, 0.8333, 0.3911], ["Si", 0.5, 1.0, 0.3911], ["Si", 0.6667, 0.3333, 0.3911], ["Si", 0.8333, 0.6667, 0.3911], ["Si", 0.8333, 0.1667, 0.3911], ["C", 0.1667, 0.6667, 0.3768], ["C", 0.3333, 0.0, 0.3768], ["C", 0.1667, 0.1667, 0.3768], ["C", 0.3333, 0.5, 0.3768], ["C", 0.5, 0.8333, 0.3768], ["C", 0.5, 0.3333, 0.3768], ["C", 0.6667, 0.6667, 0.3768], ["C", 0.8333, 0.0, 0.3768], ["C", 0.6667, 0.1667, 0.3768], ["C", 0.8333, 0.5, 0.3768], ["C", 0.0, 0.8333, 0.3768], ["C", 0.0, 0.3333, 0.3768], ["H", 0.1667, 0.6667, 0.3527], ["H", 0.3333, 0.0, 0.3527], ["H", 0.1667, 0.1667, 0.3527], ["H", 0.3333, 0.5, 0.3527], ["H", 0.5, 0.8333, 0.3527], ["H", 0.5, 0.3333, 0.3527], ["H", 0.6667, 0.6667, 0.3527], ["H", 0.8333, 0.0, 0.3527], ["H", 0.6667, 0.1667, 0.3527], ["H", 0.8333, 0.5, 0.3527], ["H", 0.0, 0.8333, 0.3527], ["H", 0.0, 0.3333, 0.3527], ["Si", 0.0009, 0.499, 0.9989], ["Si", 0.159, 0.8289, 0.9984], ["Si", 0.9986, 0.9952, 0.9986], ["Si", 0.1652, 0.3333, 0.0007], ["Si", 0.3348, 0.6623, 0.0005], ["Si", 0.3294, 0.1652, 0.0075], ["Si", 0.4944, 0.4992, 0.0014], ["Si", 0.6635, 0.8354, 0.9977], ["Si", 0.5013, 0.0047, 0.9997], ["Si", 0.6621, 0.3254, 0.9985], ["Si", 0.8303, 0.6717, 0.9982], ["Si", 0.8329, 0.1659, 0.0002], ["C", 0.1672, 0.6658, 0.0126], ["C", 0.3296, 0.9972, 0.0134], ["C", 0.1633, 0.1652, 0.0144], ["C", 0.3303, 0.4971, 0.016], ["C", 0.4974, 0.8351, 0.0132], ["C", 0.4992, 0.333, 0.0138], ["C", 0.6623, 0.6666, 0.0133], ["C", 0.8324, 0.998, 0.0131], ["C", 0.6666, 0.166, 0.0149], ["C", 0.8303, 0.4987, 0.0108], ["C", 0.998, 0.8313, 0.015], ["C", 0.999, 0.3343, 0.0147], ["Si", 0.1663, 0.6661, 0.0561], ["Si", 0.3321, 0.9986, 0.0572], ["Si", 0.1653, 0.1661, 0.0575], ["Si", 0.3325, 0.4998, 0.0575], ["Si", 0.5002, 0.8341, 0.0562], ["Si", 0.5005, 0.3338, 0.0574], ["Si", 0.6663, 0.6677, 0.0561], ["Si", 0.8327, 0.9986, 0.0559], ["Si", 0.6674, 0.1665, 0.0568], ["Si", 0.8331, 0.4995, 0.0554], ["Si", 0.999, 0.8325, 0.0566], ["Si", 0.9999, 0.3341, 0.0568], ["C", 0.1667, 0.5, 0.0709], ["C", 0.3333, 0.8333, 0.0709], ["C", 0.1667, 1.0, 0.0709], ["C", 0.3333, 0.3333, 0.0709], ["C", 0.5, 0.6667, 0.0709], ["C", 0.5, 0.1667, 0.0709], ["C", 0.6667, 0.5, 0.0709], ["C", 0.8333, 0.8333, 0.0709], ["C", 0.6667, 1.0, 0.0709], ["C", 0.8333, 0.3333, 0.0709], ["C", 0.0, 0.6667, 0.0709], ["C", 0.0, 0.1667, 0.0709], ["Si", 0.1667, 0.5, 0.1136], ["Si", 0.3333, 0.8333, 0.1136], ["Si", 0.1667, 1.0, 0.1136], ["Si", 0.3333, 0.3333, 0.1136], ["Si", 0.5, 0.6667, 0.1136], ["Si", 0.5, 0.1667, 0.1136], ["Si", 0.6667, 0.5, 0.1136], ["Si", 0.8333, 0.8333, 0.1136], ["Si", 0.6667, 1.0, 0.1136], ["Si", 0.8333, 0.3333, 0.1136], ["Si", 0.0, 0.6667, 0.1136], ["Si", 0.0, 0.1667, 0.1136], ["C", 0.1667, 0.6667, 0.1278], ["C", 0.3333, 0.0, 0.1278], ["C", 0.1667, 0.1667, 0.1278], ["C", 0.3333, 0.5, 0.1278], ["C", 0.5, 0.8333, 0.1278], ["C", 0.5, 0.3333, 0.1278], ["C", 0.6667, 0.6667, 0.1278], ["C", 0.8333, 0.0, 0.1278], ["C", 0.6667, 0.1667, 0.1278], ["C", 0.8333, 0.5, 0.1278], ["C", 0.0, 0.8333, 0.1278], ["C", 0.0, 0.3333, 0.1278], ["Si", 0.1667, 0.6667, 0.1704], ["Si", 0.3333, 0.0, 0.1704], ["Si", 0.1667, 0.1667, 0.1704], ["Si", 0.3333, 0.5, 0.1704], ["Si", 0.5, 0.8333, 0.1704], ["Si", 0.5, 0.3333, 0.1704], ["Si", 0.6667, 0.6667, 0.1704], ["Si", 0.8333, 0.0, 0.1704], ["Si", 0.6667, 0.1667, 0.1704], ["Si", 0.8333, 0.5, 0.1704], ["Si", 0.0, 0.8333, 0.1704], ["Si", 0.0, 0.3333, 0.1704], ["C", 1.0, 0.5, 0.1845], ["C", 0.1667, 0.8333, 0.1845], ["C", 0.0, 0.0, 0.1845], ["C", 0.1667, 0.3333, 0.1845], ["C", 0.3333, 0.6667, 0.1845], ["C", 0.3333, 0.1667, 0.1845], ["C", 0.5, 0.5, 0.1845], ["C", 0.6667, 0.8333, 0.1845], ["C", 0.5, 1.0, 0.1845], ["C", 0.6667, 0.3333, 0.1845], ["C", 0.8333, 0.6667, 0.1845], ["C", 0.8333, 0.1667, 0.1845], ["Si", 1.0, 0.5, 0.2272], ["Si", 0.1667, 0.8333, 0.2272], ["Si", 0.0, 0.0, 0.2272], ["Si", 0.1667, 0.3333, 0.2272], ["Si", 0.3333, 0.6667, 0.2272], ["Si", 0.3333, 0.1667, 0.2272], ["Si", 0.5, 0.5, 0.2272], ["Si", 0.6667, 0.8333, 0.2272], ["Si", 0.5, 1.0, 0.2272], ["Si", 0.6667, 0.3333, 0.2272], ["Si", 0.8333, 0.6667, 0.2272], ["Si", 0.8333, 0.1667, 0.2272], ["C", 0.1667, 0.6667, 0.2415], ["C", 0.3333, 0.0, 0.2415], ["C", 0.1667, 0.1667, 0.2415], ["C", 0.3333, 0.5, 0.2415], ["C", 0.5, 0.8333, 0.2415], ["C", 0.5, 0.3333, 0.2415], ["C", 0.6667, 0.6667, 0.2415], ["C", 0.8333, 0.0, 0.2415], ["C", 0.6667, 0.1667, 0.2415], ["C", 0.8333, 0.5, 0.2415], ["C", 0.0, 0.8333, 0.2415], ["C", 0.0, 0.3333, 0.2415], ["H", 0.1667, 0.6667, 0.2656], ["H", 0.3333, 0.0, 0.2656], ["H", 0.1667, 0.1667, 0.2656], ["H", 0.3333, 0.5, 0.2656], ["H", 0.5, 0.8333, 0.2656], ["H", 0.5, 0.3333, 0.2656], ["H", 0.6667, 0.6667, 0.2656], ["H", 0.8333, 0.0, 0.2656], ["H", 0.6667, 0.1667, 0.2656], ["H", 0.8333, 0.5, 0.2656], ["H", 0.0, 0.8333, 0.2656], ["H", 0.0, 0.3333, 0.2656], ["Al", 0.3894, 0.1598, 0.8311], ["O", 0.4633, 0.8379, 0.8477], ["O", 0.2345, 0.9731, 0.7008], ["Al", 0.3822, 0.8888, 0.8784], ["O", 0.3897, 0.5684, 0.7099], ["O", 0.7409, 0.0679, 0.7093], ["O", 0.9898, 0.7132, 0.8097], ["O", 0.4858, 0.9868, 0.6542], ["O", 0.9407, 0.5471, 0.8644], ["Al", 0.7181, 0.1943, 0.6858], ["O", 0.4636, 0.8738, 0.9095], ["O", 0.8304, 0.7187, 0.7587], ["Al", 0.5539, 0.4566, 0.8407], ["Al", 0.0831, 0.3954, 0.8286], ["Al", 0.1733, 0.9997, 0.7367], ["Al", 0.8498, 0.2191, 0.8831], ["O", 0.1492, 0.3195, 0.8029], ["O", 0.8541, 0.6702, 0.6558], ["O", 0.9343, 0.2552, 0.7589], ["Al", 0.5665, 0.025, 0.8322], ["Al", 0.1712, 0.8394, 0.7986], ["B", 0.7722, 0.4056, 0.7301], ["Al", 0.1586, 0.6537, 0.6745], ["O", 0.6834, 0.0193, 0.805], ["O", 0.1589, 0.3291, 0.9644], ["O", 0.6276, 0.2935, 0.9623], ["B", 0.3236, 0.6375, 0.7208], ["O", 0.6817, 0.5435, 0.8867], ["O", 0.1694, 0.817, 0.6545], ["O", 0.4705, 0.4925, 0.9645], ["O", 0.7299, 0.5522, 0.8234], ["O", 0.9431, 0.4213, 0.8104], ["O", 0.8128, 0.185, 0.6552], ["Al", 0.571, 0.6135, 0.8919], ["O", 0.5321, 0.9932, 0.7536], ["O", 0.2495, 0.3328, 0.7537], ["O", 0.4943, 0.4779, 0.655], ["B", 0.0448, 0.5735, 0.9334], ["O", 0.2034, 0.558, 0.8496], ["Al", 0.3428, 0.4528, 0.6784], ["O", 0.6862, 0.1303, 0.8615], ["O", 0.4902, 0.577, 0.8549], ["O", 0.0209, 0.9765, 0.6563], ["O", 0.5035, 0.0326, 0.9633], ["O", 0.9856, 0.3048, 0.9094], ["O", 0.4122, 0.3407, 0.8137], ["O", 0.3826, 0.7271, 0.75], ["Al", 0.5112, 0.1417, 0.7659], ["O", 0.3794, 0.6038, 0.7987], ["Al", 0.1072, 0.9278, 0.8628], ["Al", 0.8522, 0.5209, 0.6768], ["Al", 0.3859, 0.0362, 0.6775], ["O", 0.9143, 0.8338, 0.852], ["O", 0.5443, 0.1833, 0.6942], ["O", 0.8924, 0.0577, 0.8823], ["O", 0.0064, 0.8797, 0.905], ["O", 0.4533, 0.6065, 0.9208], ["Al", 0.9817, 0.4342, 0.7702], ["O", 0.8955, 0.5105, 0.7497], ["O", 0.844, 0.1816, 0.9641], ["O", 0.0009, 0.6713, 0.6985], ["B", 0.7305, 0.935, 0.7933], ["Al", 0.5153, 0.3234, 0.6748], ["O", 0.7762, 0.9718, 0.763], ["O", 0.3901, 0.3324, 0.6998], ["Al", 0.0778, 0.2206, 0.7685], ["O", 0.8262, 0.37, 0.7033], ["O", 0.0162, 0.9916, 0.9628], ["Al", 0.8393, 0.7471, 0.817], ["B", 0.0206, 0.1442, 0.8665], ["Al", 0.3465, 0.425, 0.7881], ["Al", 0.5785, 0.2022, 0.8826], ["O", 0.4999, 0.1546, 0.9188], ["O", 0.6609, 0.8383, 0.6576], ["O", 0.1355, 0.8431, 0.7589], ["O", 0.3526, 0.6401, 0.964], ["O", 0.2918, 0.7742, 0.7981], ["O", 0.3615, 0.1503, 0.7507], ["B", 0.4654, 0.8662, 0.7376], ["Al", 0.7479, 0.1179, 0.7481], ["O", 0.9398, 0.6028, 0.9245], ["O", 0.7581, 0.3232, 0.896], ["O", 0.0012, 0.2558, 0.8542], ["O", 0.5197, 0.2979, 0.858], ["O", 0.9868, 0.8791, 0.7165], ["B", 0.2918, 0.6641, 0.7809], ["Al", 0.0431, 0.8528, 0.6793], ["O", 0.5148, 0.4815, 0.7595], ["O", 0.189, 0.346, 0.6568], ["O", 0.1537, 0.5968, 0.9148], ["O", 0.2018, 0.6277, 0.7109], ["Al", 0.6624, 0.6109, 0.7381], ["O", 0.3721, 0.1695, 0.6533], ["Al", 0.3927, 0.6582, 0.8371], ["O", 0.7011, 0.4859, 0.717], ["Al", 0.5649, 0.8155, 0.9268], ["O", 0.1419, 0.8192, 0.9621], ["O", 0.4783, 0.8578, 0.7076], ["O", 0.048, 0.0504, 0.7567], ["Al", 0.1208, 0.622, 0.8775], ["O", 0.6842, 0.7986, 0.8997], ["O", 0.4288, 0.0508, 0.8604], ["Al", 0.8616, 0.8822, 0.8869], ["Al", 0.8914, 0.5395, 0.8266], ["B", 0.5452, 0.1604, 0.947], ["O", 0.2116, 0.9871, 0.8242], ["O", 0.8368, 0.7026, 0.9628], ["Al", 0.3941, 0.3258, 0.7381], ["O", 0.6962, 0.7787, 0.7199], ["O", 0.5017, 0.1236, 0.8055], ["O", 0.3037, 0.6447, 0.6549], ["O", 0.6484, 0.8408, 0.9614], ["Al", 0.9771, 0.7049, 0.738], ["Al", 0.8155, 0.5049, 0.8964], ["Al", 0.9991, 0.8336, 0.944], ["O", 0.1267, 0.1118, 0.8633], ["Al", 0.0039, 0.307, 0.9465], ["O", 0.1625, 0.5484, 0.7712], ["Al", 0.8677, 0.8933, 0.7425], ["Al", 0.6457, 0.8779, 0.6944], ["O", 0.0197, 0.488, 0.9607], ["B", 0.4152, 0.5681, 0.9505], ["O", 0.9988, 0.5157, 0.6546], ["O", 0.6844, 0.3756, 0.6544], ["O", 0.6882, 0.2661, 0.7498], ["O", 0.7398, 0.8258, 0.8063], ["O", 0.1907, 0.8109, 0.8726]]}, "definitions": "The barrier for holes is the channel's valence edge less the insulator's, and that for electrons is the insulator's conduction edge less the channel's. By our own rule, the glass's valence edge passes over one filled level for every 20 anions, which in oxides usually puts it 0.2 to 0.7 eV under the highest, and with nitrogen can put it further. Its conduction edge passes over up to as many empty levels that are spread over fewer than ten atoms.", "run_times": ["r²SCAN and HSE06 on the channel's crystal (8 atoms): 8 s on 16 vCPUs (Intel Xeon).", "melt, quench and vibrations of the glass with PET-MAD, 6 runs (125 atoms): 2,218 to 2,417 s each on 4 vCPUs (AMD EPYC).", "r²SCAN relaxation of the glass in the DFT code, 6 runs (125 atoms): 104 to 280 s each on 16 vCPUs (AMD EPYC).", "levels of the glass in the DFT code, once with HSE06 and twice with dielectric-dependent PBE0, 6 runs (125 atoms): 142 to 406 s each on 16 vCPUs (AMD EPYC, Intel Xeon).", "melt and quench of the insulator on the channel with PET-MAD, 10 runs (295 atoms): 812 to 2,198 s each on 16 vCPUs (AMD EPYC, Intel Xeon).", "r²SCAN relaxation of the stack in the DFT code, 10 runs (391 atoms): 185 to 352 s each on 16 vCPUs (AMD EPYC, Intel Xeon)."]}